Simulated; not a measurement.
{"formula": "Fr3Cd2Cl7", "space_group": "I4/mmm", "property": "orbital make-up of the electronic states", "method": {"name": "r²SCAN+rVV10, with Löwdin's projections of the states", "program": "our DFT code", "known_error": "In our tests on 61 crystals, our DFT code and VASP agreed within 0.05 eV on a centre and 1 point on a share nine times in ten, but another choice of orbitals often changes a share by 10 to 60% of itself, and typically moves a centre by 0.1 eV, or by 0.3 for an early metal's d and 0.7 for a metal's p."}, "notes": ["Our DFT code projects the states on free atoms' orbitals, made orthogonal by Löwdin's method, and our own script averages over energy, so counts and shares are approximate.", "A shell's centre is the mean energy of the middle 80% of its filled states, over all its element's atoms, and its marks are the means around their 10% and 90% points. Its count includes its share of the bonds, so a formally empty shell has one too.", "In our tests against measurement (in arXiv:1505.05245 and arXiv:2007.11150), r²SCAN put the d states of Zn and Cd 1.6 to 3.2 eV too high.", "Energies are from the valence-band top, and states are counted down to −17 eV. A shell may have gaps between its marks, so its centre is a mean and needn't be a level. Weight in a distant band can pull a mark far out, and the centre too.", "The shares of the highest filled and the lowest empty state are means over any states that are degenerate with them. Those within 0.3 eV can differ, since a flatter band nearby can outweigh that state.", "The values leave out spin–orbit coupling.", "The remaining notes are on the crystal's structure and ground state.", "Nearly all the compounds of Fr from which the hull is built are copies of like elements' compounds, so a missing competing phase is likelier than usual.", "The gap of a halide in r²SCAN+rVV10 is typically 25 to 35% too narrow, by our tests."], "caution": "Some of these results are doubtful; see the notes after them.", "structure": {"cell": {"a": 5.259, "c": 27.57}, "sites": [["Fr", "2a", 0, 0, 0], ["Fr", "4e", 0, 0, 0.1824], ["Cd", "4e", 0, 0, 0.404], ["Cl", "2b", 0, 0, 0.5], ["Cl", "4e", 0, 0, 0.3104], ["Cl", "8g", 0, 0.5, 0.0933]], "relaxed_in": "r²SCAN+rVV10", "starting_structure": "a guess, made by putting other elements into another crystal's structure, with its cell estimated from like compounds, by learned potentials and a fit to DFT's volumes"}, "values": {"filled_shells": {"Cd 4d": {"electrons_per_atom": 10.0, "centre_eV": -6.57, "lower_mark_eV": -6.9, "upper_mark_eV": -6.0}, "Cl 3p": {"electrons_per_atom": 5.7, "centre_eV": -1.05, "lower_mark_eV": -3.1, "upper_mark_eV": -0.3}}, "shares_within_0.3_eV_of_the_valence_band_top_percent": {"Cl 3p": 94, "Cd 4d": 4, "the rest": 2}, "shares_within_0.3_eV_of_the_conduction_band_bottom_percent": {"Cl 3p": 12, "the rest": 88}, "shares_of_the_highest_filled_state_percent": {"Cl 3p": 89, "Cd 4d": 11}, "shares_of_the_lowest_empty_state_percent": {"Cl 3p": 10, "the rest": 90}}, "ground_state": {"method": "r²SCAN+rVV10", "program": "our DFT code", "energy_above_hull_meV_per_atom": 0, "magnetic_order": "none"}, "notes_on_the_results": {"notes": ["The rest of the states lies in shells that aren't named, such as most elements' outer s, or in no orbital, as between the atoms. At the conduction-band bottom it is so large that the named shells are a poor description. Most metals' empty p shells aren't projected on, so their neighbours' counts and shares take in part of that weight."]}, "run_times": {"this_property": ["Our DFT code, r²SCAN+rVV10 single point with density of states (12 atoms, 5×5×5 k-mesh, 11×11×11 k-mesh for the density of states): 18 s on 16 vCPUs (AMD EPYC)."]}}